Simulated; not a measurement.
{"material": "amorphous SiO₂/largely crystalline HfO₂ with an oxide layer of 75% Li and 25% Sc", "family": "dipole layers between amorphous silica and largely crystalline hafnia", "design": {"dopant": "Li", "codopant": "Sc", "share": 25}, "added_cations_1e14_per_cm2": {"Li": 5.44, "Sc": 1.81}, "method": "Learned potentials made this structure. NEP89 quenched the two films, and PET-MAD relaxed them, and then, with every mass set to 25 u, melted the middle of the stack at 5000 K, held it at 3200 K for 4.5 ps, cooled it to 1400 K in 9 ps and then to 100 K, and relaxed it. r²SCAN at 500 eV (PAW, Γ point, dipole correction) then relaxed it for up to 12 steps, towards 0.12 eV/Å. Atoms tagged 0 stayed where the potentials put them, and those tagged 2 moved as one body. The undoped stacks' and crystalline oxides' values were calculated beforehand in the DFT code, with the same PAW files. A threshold shift is the vacuum step of a blank, which is the same stack with a layer of HfO₂, less this stack's.", "check_against_measurements": "This method missed its check: for six elements, differences between mean shifts were 0.32 V off, where 0.25 was allowed and predicting no change gives 0.44. That supports a large change's direction, and not its size. The other quantities are unchecked. No measured shift was compared for Li. Measured with Sc alone, in other stacks: −0.05 V for a whole film of its oxide, with fixed charge taken out (Adachi et al., ECS Transactions 11(4), 157, 2007).", "limits": "There is no silicon channel, gate metal or fixed charge, and the layer was put at the interface by hand. The potentials have no explicit long-range electrostatics. PET-MAD's energies favour large dipoles more than r²SCAN's do, so it probably exaggerates differences between layers. The slab's free faces can set its gap. The melt's height is fixed by an assumed volume for each oxide, which the added thickness mostly repeats.", "note": "This is one small glass. Its step scatters from glass to glass by 0.6 to 1.2 V, depending on the layer, so only the mean of many is a prediction. A state's shares are as the DFT code divides it among the atoms, and another division would give other shares.", "zero_of_the_shifts": "The blank only adds HfO₂ to HfO₂, which should shift nothing, yet its vacuum step lies 0.26 ± 0.05 V from that of the stack with no layer, for an unknown cause. So the zero of these shifts is unsure by about that much, and those from the blank were mostly more negative than the measured ones.", "threshold_shift_of_all_cells_V": {"mean": -0.676, "standard_error": 0.066, "cells": 127, "mean_from_the_stack_with_no_layer": -0.414}, "r2SCAN": {"vacuum_step_hafnia_less_silica_eV": -1.292, "slab_gap_eV": 4.242, "highest_filled_state_shares": {"Si": 0.04, "O": 0.93, "Hf": 0.0, "Sc": 0.0, "Li": 0.03}, "lowest_empty_state_shares": {"Si": 0.0, "O": 0.39, "Hf": 0.6, "Sc": 0.01, "Li": 0.0}, "threshold_shift_V": -0.625, "largest_force_left_eV_per_angstrom": 0.269, "dopants": {"Li": {"effective_coordination_number": 3.12, "oxygen_bond_angstrom": 1.987, "share_of_its_oxygens_on_Si": 0.74, "share_of_its_oxygens_on_Hf": 0.53}, "Sc": {"effective_coordination_number": 5.0, "oxygen_bond_angstrom": 2.107, "share_of_its_oxygens_on_Si": 0.25, "share_of_its_oxygens_on_Hf": 0.83}}, "Si_O_Si_bridges": 41, "oxygens_on_one_Si": 14, "O_O_bonds": 0}, "structure_from_the_learned_potentials": {"cell_angstrom": [10.5, 10.5, 27.0], "elements": "Si Si O O Si O Si O O O O O Si O O O Si O O O O Si O O Si O O O O O Si O O O O O O Si O O Si O O O Si O O O O O O Si O Si O O O Si O Si Si O Si Si Si Si Si O Si O Si O O O O Hf O Hf O O Hf O O Hf Hf Hf O Hf Hf O Hf O O O O O O O O Hf Hf O O O Hf Hf O Hf O O O O O Hf O O Hf Hf O O O Hf O O O O O Hf O O O Hf Hf O O O O Hf Hf Hf O O O O O Sc Li Li O Sc Li Li O O O O Li Li", "tags": "11101100101010010100111100111001100011101110011100100000011110100000011022212222111112112111122221212221221222112112221111211121112221221121212111111111111111", "positions_angstrom": [[9.014, 6.884, 11.437], [0.044, 3.038, 11.749], [9.409, 7.456, 9.911], [8.092, 8.083, 7.515], [0.097, 2.367, 8.816], [6.033, 9.205, 12.525], [3.524, 4.917, 7.54], [3.116, 3.634, 6.596], [1.174, 9.703, 11.708], [4.098, 6.416, 5.048], [4.406, 2.677, 10.833], [0.769, 2.7, 5.619], [1.941, 4.125, 13.614], [2.774, 8.664, 6.018], [2.64, 6.227, 7.181], [7.316, 1.811, 9.702], [5.498, 5.743, 5.68], [10.208, 3.302, 10.126], [1.29, 6.825, 5.092], [4.812, 10.078, 5.612], [3.413, 9.808, 13.056], [4.616, 4.193, 10.279], [10.104, 6.267, 12.393], [2.728, 0.686, 10.158], [6.309, 0.128, 5.806], [5.06, 5.32, 7.187], [6.441, 1.787, 12.255], [4.65, 4.877, 11.795], [3.521, 4.63, 9.152], [6.863, 2.955, 7.25], [2.055, 2.389, 6.575], [4.909, 1.854, 8.521], [0.768, 3.92, 14.682], [10.346, 6.828, 7.434], [1.585, 2.335, 8.134], [8.13, 5.674, 8.528], [8.349, 8.082, 12.353], [6.613, 0.892, 10.892], [5.298, 0.085, 10.261], [6.619, 6.899, 5.624], [1.225, 0.532, 10.742], [0.14, 0.841, 9.512], [7.868, 5.71, 11.112], [3.594, 10.123, 8.047], [2.75, 7.057, 5.787], [9.135, 2.985, 12.558], [6.075, 7.13, 9.709], [7.763, 10.281, 11.098], [6.418, 1.572, 5.047], [9.166, 7.465, 5.193], [6.148, 4.399, 9.719], [3.431, 10.082, 6.441], [10.021, 4.987, 5.682], [7.791, 7.989, 5.907], [2.642, 0.963, 6.077], [6.151, 4.342, 5.073], [6.517, 0.387, 7.392], [4.865, 9.359, 13.666], [1.704, 8.087, 13.815], [1.782, 9.623, 13.262], [4.071, 0.65, 9.252], [9.66, 3.036, 7.602], [6.941, 5.842, 9.694], [9.029, 7.041, 8.354], [10.364, 6.546, 5.823], [6.956, 3.012, 5.616], [6.589, 1.735, 8.277], [8.534, 3.008, 5.22], [9.867, 3.431, 6.028], [0.882, 1.664, 11.838], [7.667, 9.516, 12.541], [7.341, 9.453, 5.354], [5.983, 7.364, 21.947], [8.376, 9.113, 19.939], [3.176, 0.364, 21.894], [3.046, 7.146, 14.991], [5.654, 2.114, 20.136], [9.793, 0.36, 20.425], [5.983, 0.365, 21.947], [3.126, 9.115, 19.937], [8.156, 9.092, 17.795], [1.04, 0.03, 14.371], [3.98, 8.906, 16.171], [0.184, 3.626, 16.569], [8.148, 2.009, 17.779], [7.127, 9.113, 21.524], [9.546, 7.343, 18.311], [5.52, 0.363, 16.494], [4.541, 7.364, 20.42], [9.557, 3.738, 18.295], [2.972, 8.984, 17.835], [1.853, 4.123, 17.635], [8.158, 0.048, 13.676], [5.654, 5.613, 20.135], [3.125, 2.115, 19.938], [0.734, 0.361, 21.95], [3.125, 5.617, 19.938], [2.505, 5.633, 13.814], [8.424, 3.865, 21.899], [5.765, 3.871, 16.279], [1.879, 5.611, 21.525], [5.983, 3.865, 21.948], [0.404, 9.113, 20.137], [3.123, 3.042, 13.716], [7.128, 5.613, 21.525], [1.879, 2.112, 21.525], [7.075, 7.299, 18.062], [7.128, 2.113, 21.525], [0.733, 3.862, 21.953], [3.174, 3.864, 21.893], [2.078, 7.075, 16.84], [5.323, 0.14, 14.522], [8.375, 2.115, 19.94], [4.821, 3.126, 12.772], [9.621, 5.346, 16.211], [3.175, 7.364, 21.896], [9.791, 7.362, 20.425], [4.542, 3.865, 20.421], [4.276, 7.337, 18.324], [6.623, 9.13, 16.377], [6.162, 3.753, 14.191], [8.296, 5.67, 17.71], [0.403, 5.612, 20.138], [9.493, 0.431, 18.224], [6.904, 0.435, 18.064], [7.093, 3.847, 17.77], [0.403, 2.112, 20.14], [3.037, 2.29, 17.786], [6.866, 1.965, 15.978], [4.005, 0.34, 18.12], [0.735, 7.362, 21.95], [1.88, 9.111, 21.524], [9.791, 3.862, 20.426], [9.377, 9.168, 16.229], [8.424, 7.364, 21.9], [8.425, 0.362, 21.898], [4.815, 7.763, 14.177], [3.153, 5.615, 17.844], [4.543, 0.365, 20.422], [0.113, 0.231, 16.162], [5.654, 9.115, 20.134], [1.262, 9.595, 17.312], [8.375, 5.616, 19.94], [4.371, 3.949, 18.24], [4.236, 5.654, 16.107], [7.833, 1.956, 13.978], [6.392, 5.743, 14.038], [0.218, 7.828, 16.943], [9.394, 2.043, 16.01], [5.723, 7.385, 16.637], [5.729, 8.634, 10.545], [9.946, 5.483, 14.211], [4.368, 2.249, 16.33], [1.182, 4.122, 12.17], [1.374, 1.794, 16.863], [6.813, 5.726, 16.023], [8.147, 3.711, 10.841], [1.355, 6.643, 12.506]]}, "structure_after_r2SCAN": {"cell_angstrom": [10.5, 10.5, 27.0], "elements": "Si Si O O Si O Si O O O O O Si O O O Si O O O O Si O O Si O O O O O Si O O O O O O Si O O Si O O O Si O O O O O O Si O Si O O O Si O Si Si O Si Si Si Si Si O Si O Si O O O O Hf O Hf O O Hf O O Hf Hf Hf O Hf Hf O Hf O O O O O O O O Hf Hf O O O Hf Hf O Hf O O O O O Hf O O Hf Hf O O O Hf O O O O O Hf O O O Hf Hf O O O O Hf Hf Hf O O O O O Sc Li Li O Sc Li Li O O O O Li Li", "tags": "11101100101010010100111100111001100011101110011100100000011110100000011022212222111112112111122221212221221222112112221111211121112221221121212111111111111111", "positions_angstrom": [[9.034, 6.765, 11.372], [-0.008, 2.873, 11.645], [9.417, 7.43, 9.893], [8.092, 8.083, 7.515], [0.077, 2.291, 8.753], [6.151, 8.941, 12.348], [3.524, 4.917, 7.54], [3.116, 3.634, 6.596], [1.176, 9.478, 11.391], [4.098, 6.416, 5.048], [4.4, 2.558, 10.717], [0.769, 2.7, 5.619], [1.981, 3.828, 13.368], [2.774, 8.664, 6.018], [2.64, 6.227, 7.181], [7.356, 1.721, 9.674], [5.498, 5.743, 5.68], [10.11, 3.162, 10.06], [1.29, 6.825, 5.092], [4.812, 10.078, 5.612], [3.45, 9.412, 12.659], [4.642, 4.088, 10.23], [10.101, 5.934, 12.158], [2.703, 0.695, 10.128], [6.309, 0.128, 5.806], [5.06, 5.32, 7.187], [6.473, 1.546, 12.159], [4.699, 4.682, 11.774], [3.535, 4.606, 9.149], [6.863, 2.955, 7.25], [2.055, 2.389, 6.575], [4.912, 1.844, 8.478], [0.762, 3.649, 14.375], [10.346, 6.828, 7.434], [1.585, 2.335, 8.134], [8.13, 5.674, 8.528], [8.574, 7.983, 12.356], [6.685, 0.706, 10.79], [5.315, 0.002, 10.176], [6.619, 6.899, 5.624], [1.172, 0.397, 10.585], [0.128, 0.726, 9.328], [7.751, 5.746, 11.074], [3.594, 10.123, 8.047], [2.75, 7.057, 5.787], [9.119, 2.973, 12.5], [5.92, 7.011, 9.584], [7.83, 10.092, 10.962], [6.418, 1.572, 5.047], [9.166, 7.465, 5.193], [6.174, 4.309, 9.672], [3.431, 10.082, 6.441], [10.021, 4.987, 5.682], [7.791, 7.989, 5.907], [2.642, 0.963, 6.077], [6.151, 4.342, 5.073], [6.517, 0.387, 7.392], [4.875, 9.042, 13.376], [1.699, 7.736, 13.405], [1.815, 9.279, 12.906], [4.069, 0.662, 9.246], [9.66, 3.036, 7.602], [6.887, 5.8, 9.625], [9.029, 7.041, 8.354], [10.364, 6.546, 5.823], [6.956, 3.012, 5.616], [6.589, 1.735, 8.277], [8.534, 3.008, 5.22], [9.867, 3.431, 6.028], [0.652, 1.405, 11.739], [7.763, 9.35, 12.428], [7.341, 9.453, 5.354], [5.942, 7.079, 21.579], [8.334, 8.828, 19.572], [3.134, 0.078, 21.526], [3.002, 6.878, 14.682], [5.613, 1.829, 19.768], [9.751, 0.075, 20.057], [5.941, 0.079, 21.579], [3.084, 8.83, 19.569], [8.115, 8.825, 17.428], [1.122, -0.322, 14.05], [3.89, 8.553, 15.77], [0.148, 3.338, 16.241], [8.114, 1.731, 17.447], [7.085, 8.828, 21.156], [9.519, 7.065, 17.94], [5.498, 0.138, 16.17], [4.5, 7.079, 20.052], [9.537, 3.43, 17.95], [2.924, 8.7, 17.465], [1.828, 3.821, 17.277], [8.22, -0.092, 13.545], [5.613, 5.328, 19.767], [3.084, 1.83, 19.57], [0.692, 0.075, 21.582], [3.084, 5.332, 19.57], [2.581, 5.311, 13.54], [8.382, 3.58, 21.531], [5.73, 3.681, 16.015], [1.837, 5.326, 21.157], [5.941, 3.58, 21.581], [0.362, 8.827, 19.769], [3.1, 2.691, 13.508], [7.087, 5.328, 21.157], [1.837, 1.826, 21.157], [7.038, 7.074, 17.745], [7.086, 1.828, 21.157], [0.692, 3.577, 21.585], [3.132, 3.578, 21.525], [2.007, 6.758, 16.49], [5.196, -0.128, 14.216], [8.334, 1.83, 19.573], [4.844, 2.791, 12.664], [9.559, 5.021, 15.867], [3.134, 7.079, 21.528], [9.749, 7.076, 20.057], [4.501, 3.58, 20.053], [4.23, 7.059, 17.959], [6.558, 8.878, 16.018], [6.134, 3.556, 13.97], [8.252, 5.4, 17.374], [0.362, 5.327, 19.77], [9.467, 0.152, 17.847], [6.866, 0.156, 17.743], [7.064, 3.547, 17.503], [0.361, 1.827, 19.772], [2.987, 2.006, 17.413], [6.823, 1.711, 15.691], [3.959, 0.04, 17.736], [0.693, 7.076, 21.582], [1.838, 8.825, 21.156], [9.75, 3.576, 20.058], [9.332, 8.887, 15.852], [8.383, 7.079, 21.532], [8.383, 0.077, 21.53], [4.823, 7.416, 13.817], [3.105, 5.331, 17.491], [4.501, 0.08, 20.054], [0.08, -0.072, 15.768], [5.612, 8.829, 19.766], [1.219, 9.29, 16.915], [8.334, 5.331, 19.572], [4.336, 3.68, 17.885], [4.219, 5.387, 15.776], [7.889, 1.817, 13.862], [5.635, 5.728, 13.048], [0.146, 7.531, 16.534], [9.347, 1.782, 15.626], [5.703, 7.099, 16.292], [5.624, 8.545, 10.37], [9.784, 5.045, 13.857], [4.333, 1.988, 15.991], [1.269, 3.851, 11.9], [1.322, 1.491, 16.505], [6.802, 5.444, 15.857], [8.119, 3.71, 10.789], [1.382, 6.219, 12.189]]}, "run_times": ["melt and quench of 2 cells with the learned potential PET-MAD, 64 runs (158 atoms): 2,094 to 6,253 s each on 4 vCPUs (AMD EPYC, Intel Xeon).", "r²SCAN relaxation, 127 runs (158 atoms): 86 to 1,004 s each on 16 vCPUs (AMD EPYC, Intel Xeon).", "HSE06 single point, 4 runs (158 atoms): 359 to 595 s each on 16 vCPUs (AMD EPYC, Intel Xeon)."]}